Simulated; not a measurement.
{"formula": "Sr2AgAuO4", "space_group": "C2/m", "property": "Seebeck coefficient against doping and temperature", "of": {"carriers": "holes"}, "method": {"name": "Boltzmann equation at a constant relaxation time, on HSE06's bands with spin–orbit coupling, as our own script fitted them to its levels and r²SCAN's", "program": "The DFT code and BoltzTraP2 26.3.1", "known_error": "In our only tests with gaps over 1 eV in r²SCAN, on three oxides and TiCoSb, whose gaps reach 2.2 eV, it fell short of all 14 measured coefficients, typically by a third."}, "notes": ["BoltzTraP2 interpolated the bands from 624 k-points that symmetry leaves distinct, and misses further points near the edges by about 3 meV.", "Each mass is that of one parabolic band with as many holes and the same conductivity or Seebeck coefficient.", "The values without an axis are for grains of all orientations side by side. In so low a symmetry the axes are the conductivity's principal ones, which are found anew at each doping and temperature.", "While one sign of carrier conducts, the coefficient depends on how the relaxation time changes with energy, and not on its length. The second set of values has scattering in proportion to the density of states, which in doped crystals missed measurements by more, nearly always falling short, and sometimes had the wrong sign.", "Doping only moves the Fermi level in the static crystal's bands, which is crude at 10²¹ per cm³. Phonon drag and polarons are left out, and whether the crystal can be so doped or so heated isn't calculated.", "The remaining notes are on the crystal's structure and ground state.", "r²SCAN puts Cu's and Ag's filled d levels too high, so such a compound's gap is typically 0.8 to 1.5 eV too narrow, and can close."], "caution": "Some of these results are doubtful; see the notes after them.", "structure": {"cell": {"a": 7.261, "b": 9.529, "c": 3.612, "beta": 91.42}, "sites": [["Ag", "2a", 0, 0, 0], ["Sr", "4f", 0.25, 0.25, 0.5], ["Au", "2b", 0, 0.5, 0], ["O", "4g", 0, 0.2855, 0], ["O", "4i", 0.2509, 0, 0.73]], "relaxed_in": "r²SCAN", "starting_structure": "a calculated one, made by putting other elements into a structure from the Materials Project or the Crystallography Open Database and relaxing it with the learned potential PET-OMat"}, "values": {"net_doping_per_cm3": [1e+18, 1e+19, 1e+20, 1e+21], "seebeck_coefficient_microvolt_per_K": {"300 K": [630, 433, 243, 90], "600 K": [725, 527, 330, 145], "900 K": [768, 570, 372, 179]}, "seebeck_coefficient_with_scattering_by_density_of_states_microvolt_per_K": {"300 K": [570, 372, 183, 59], "600 K": [668, 470, 275, 106], "900 K": [720, 522, 325, 141]}, "seebeck_coefficient_by_axis_microvolt_per_K": {"best conducting": {"300 K": [633, 436, 246, 93], "600 K": [728, 530, 333, 146], "900 K": [769, 570, 372, 178]}, "second": {"300 K": [617, 420, 229, 82], "600 K": [713, 515, 319, 140], "900 K": [764, 565, 368, 180]}, "third": {"300 K": [675, 477, 281, 89], "600 K": [742, 543, 344, 149], "900 K": [778, 579, 381, 184]}}, "conductivity_over_relaxation_time_1e18_per_ohm_m_s": {"300 K": [0.034, 0.34, 3.4, 33], "600 K": [0.032, 0.32, 3.2, 30], "900 K": [0.029, 0.29, 2.9, 27]}, "conductivity_over_relaxation_time_by_axis_1e18_per_ohm_m_s": {"best conducting": {"300 K": [0.065, 0.65, 6.4, 65], "600 K": [0.063, 0.63, 6.3, 61], "900 K": [0.058, 0.58, 5.7, 55]}, "second": {"300 K": [0.031, 0.31, 3.0, 26], "600 K": [0.026, 0.26, 2.6, 23], "900 K": [0.023, 0.23, 2.3, 21]}, "third": {"300 K": [0.0057, 0.058, 0.61, 7.3], "600 K": [0.0069, 0.069, 0.69, 6.8], "900 K": [0.0066, 0.066, 0.66, 6.3]}}, "fermi_level_below_the_valence_band_top_eV": {"300 K": [-0.13, -0.07, 0.0, 0.11], "600 K": [-0.31, -0.19, -0.07, 0.09], "900 K": [-0.51, -0.33, -0.15, 0.06]}, "conductivity_mass_in_electron_masses": {"300 K": [0.83, 0.83, 0.84, 0.86], "600 K": [0.88, 0.88, 0.89, 0.93], "900 K": [0.97, 0.97, 0.97, 1.0]}, "seebeck_mass_in_electron_masses": {"300 K": [2.9, 2.9, 3.0, 3.2], "600 K": [3.0, 3.0, 3.0, 2.9], "900 K": [2.8, 2.8, 2.8, 2.7]}, "highest_power_factor_over_relaxation_time_1e10_W_per_m_K2_s": {"300 K": 29, "600 K": 64, "900 K": 87}, "doping_at_that_power_factor_per_cm3": {"300 K": 6e+20, "600 K": 8e+20, "900 K": 1e+21}, "seebeck_coefficient_at_that_power_factor_microvolt_per_K": {"300 K": 125, "600 K": 160, "900 K": 179}, "gap_of_these_bands_eV": 2.63}, "ground_state": {"method": "r²SCAN", "program": "dft", "energy_above_hull_meV_per_atom": 22, "magnetic_order": "none"}, "notes_on_the_results": {"notes": ["The bands are r²SCAN's, corrected by a fit to HSE06's own levels at 65 k-points. Near the edges the fit misses a point that is left out of it by about 10 meV, on average.", "The bands have a gap of 2.63 eV, against a gap of 1.73 eV in r²SCAN with spin–orbit coupling.", "Within 0.3 eV of their top, the valence bands have maxima at a point near k = (0.12, 0.57, −0.42) (2 valleys) and at a point near k = (0.01, 0.46, 0) (2 valleys, 0.05 eV lower). Here k is in the reciprocal axes of the conventional cell. Valleys with a barrier of under 15 meV between them count as one.", "The highest power factor is sought among the dopings of 10¹⁷ to 10²¹ per cm³ that give the coefficient the carriers' own sign, and leave the Fermi level within 0.5 eV of the gap. At 900 K it is still rising at one of those limits."]}, "run_times": {"this_property": ["r²SCAN+SOC single point with band energies, 8 runs (8 atoms, 80 k-points): from 6 s (bands at 24 k-points) to 22 s (bands at 149 k-points) on 16 vCPUs (AMD EPYC), summing to 2.0 min.", "Gaussian-process model of a hybrid's correction to the bands, 4 runs: 2 s each on 4 vCPUs (AMD EPYC), summing to 8 s.", "HSE06+SOC single point with band energies, 3 runs (8 atoms, 45 k-points, light settings): from 31 s (bands at 15 k-points) to 49 s (bands at 19 k-points) on 16 vCPUs (AMD EPYC), summing to 2.0 min.", "BoltzTraP2, band interpolation and Boltzmann transport (8 atoms, 5 bands, 624 irreducible k-points): 8 s on 4 vCPUs (AMD EPYC).", "BoltzTraP2, band interpolation and search for valleys (8 atoms, 5 bands, 624 irreducible k-points): 6 s on 4 vCPUs (AMD EPYC).", "Together these used 67 vCPU-minutes."]}}